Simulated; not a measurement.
{"formula": "LaYNiPt", "space_group": "Amm2", "property": "relaxed structure and formation energy", "method": {"name": "r²SCAN", "program": "our DFT code", "known_error": "On alloys and other crystals with few anions or none in our tests, it missed measured formation enthalpies by 0.05 eV per atom and volumes by 1.5% on average. Its competing phases and elements may have used any of our builds. Put on one zero, their energies agreed within 0.13 meV per atom in nine of ten, but about one magnetic run in fifty ended in another state."}, "notes": ["A learned potential took the relaxation's first steps, and DFT finished it. No distortion of lower symmetry was looked for, except any that an order of spins or orbitals brings, so the crystal may be unstable against one.", "The values with spin–orbit coupling rest on a further run, with no atom moved. All the others leave it out. In our tests on six compounds, our DFT code and VASP differed by 0.01 eV per atom on average in the coupling's effect on the formation energy.", "The hull is built from a list of measured and predicted phases of these elements, in the same method. Most of those were relaxed by a learned potential and then loosely by DFT, which in a few left the potential's cell as it was.", "In our tests the cohesive energies of 22 transition metals missed by 0.4 eV per atom on average, and a compound carries its elements' errors in proportion.", "The states at the Fermi level are averaged over about 0.1 eV.", "Our list of phases has no other structure of this formula, so none was compared."], "structure": {"cell": {"a": 4.358, "b": 3.836, "c": 10.812}, "sites": [["La", "2a", 0, 0, 0], ["Y", "2b", 0.5, 0, 0.2742], ["Ni", "2b", 0.5, 0, 0.5602], ["Pt", "2a", 0, 0, 0.7198]], "relaxed_in": "r²SCAN", "before_relaxation": {"source": "a calculated one from the Alexandria database", "space_group": "Amm2", "cell": {"a": 4.401, "b": 3.865, "c": 10.78}, "sites": [["La", "2a", 0, 0, 0], ["Y", "2b", 0.5, 0, 0.2747], ["Ni", "2b", 0.5, 0, 0.5593], ["Pt", "2a", 0, 0, 0.72]]}}, "values": {"formation_energy_eV_per_atom": -0.799, "energy_above_hull_meV_per_atom": 26, "cohesive_energy_eV_per_atom": 5.4, "band_gap_eV": 0.0, "states_at_fermi_level_per_eV_per_atom": 0.73, "unenhanced_sommerfeld_coefficient_mJ_per_K2_per_mol_of_atoms": 1.71, "density_g_per_cm3": 8.85, "volume_Å3_per_atom": 22.59, "magnetic_order": "none", "formation_energy_with_spin_orbit_eV_per_atom": -0.788, "band_gap_with_spin_orbit_eV": 0.0, "states_at_fermi_level_with_spin_orbit_per_eV_per_atom": 0.69, "dimensions_of_bonding": 3, "is_polar": true, "nearest_neighbours_Å": {"Ni–Pt": 2.78, "Y–Pt": 2.96, "La–Ni": 2.97}, "neighbours": {"La": "4 Ni at 2.97 Å, 3 Pt (1 at 3.03 and 2 at 3.05 Å), 6 Y (2 at 3.68 and 4 at 3.79 Å) and 2 La at 3.84 Å", "Y": "4 Pt at 2.96 Å, 3 Ni (2 at 3.01 and 1 at 3.09 Å) and 6 La (2 at 3.68 and 4 at 3.79 Å)", "Ni": "2 Pt at 2.78 Å, 4 La at 2.97 Å and 3 Y (2 at 3.01 and 1 at 3.09 Å)", "Pt": "2 Ni at 2.78 Å, 4 Y at 2.96 Å and 3 La (1 at 3.03 and 2 at 3.05 Å)"}, "shortest_distances_of_other_pairs_Å": {"Y–Y": 3.84, "Ni–Ni": 3.84, "Pt–Pt": 3.84}, "lowest_mixture_of_other_formulas": [{"formula": "La4Pt3", "space_group": "R-3c", "share_of_atoms": 0.35, "formation_energy_eV_per_atom": -1.126, "structure_is_from": "Alexandria"}, {"formula": "La2Y3Pt4", "space_group": "P2_1/c", "share_of_atoms": 0.225, "formation_energy_eV_per_atom": -1.214, "structure_is_from": "Alexandria"}, {"formula": "YNi", "space_group": "Pnma", "share_of_atoms": 0.218, "formation_energy_eV_per_atom": -0.374, "structure_is_from": "the Materials Project"}, {"formula": "Y15Ni32", "space_group": "F-43m", "share_of_atoms": 0.207, "formation_energy_eV_per_atom": -0.371, "structure_is_from": "the Materials Project"}], "energy_above_that_mixture_meV_per_atom": 26}, "notes_on_the_results": {"notes": ["The formation energy is relative to double hcp La, hcp Y (ferromagnetic in r²SCAN, unlike the real metal; the moments lower that metal by about 40 meV per Y atom), ferromagnetic fcc Ni and fcc Pt.", "No lower state came from starting with parallel or opposed spins."]}, "run_times": {"relaxation_and_ground_state": ["The learned potential PET-OMat, first guess at the structure, which DFT may not use (4 atoms): 10 s on 4 vCPUs (Intel Xeon).", "Our DFT code, r²SCAN single point, 10 runs: from 9 s (4 atoms, 420 k-points, light settings) to 42 s (8 atoms, 192 k-points, spin-polarised, light settings) on 4 vCPUs (AMD EPYC), summing to 3.7 min.", "Our DFT code, r²SCAN relaxation (4 atoms, 420 k-points, 6 steps): 22 s on 4 vCPUs (AMD EPYC).", "Our DFT code, r²SCAN relaxation (4 atoms, 2,340 k-points, 7 steps): 30 s on 16 vCPUs (AMD EPYC).", "Our DFT code, r²SCAN single point with band energies (4 atoms, 480 k-points, bands at 369 k-points): 23 s on 4 vCPUs (AMD EPYC).", "Our DFT code, r²SCAN single point with density of states (4 atoms, 1,755 k-points): 39 s on 4 vCPUs (AMD EPYC).", "Our DFT code, r²SCAN+SOC single point with density of states (4 atoms, 1,755 k-points): 43 s on 16 vCPUs (Intel Xeon).", "Together these used 41 vCPU-minutes."]}}